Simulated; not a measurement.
{"formula": "PdPt2Cu", "space_group": "P4/mmm", "property": "electric field gradients and quadrupole couplings", "method": {"name": "r²SCAN", "program": "our DFT code", "known_error": "In our tests on 74 crystals, none a known magnet or with a U, 83 quadrupole couplings lay typically 10% from the measured ones, but small ones can be far off, and in four salts with nearly degenerate d orbitals Fe's Mössbauer splittings were mostly 1.6 to 3 times too large."}, "notes": ["The gradients are for atoms at rest. Vzz is the tensor's principal value of largest size. A coupling is the size of eQVzz/h, for the isotope's tabulated quadrupole moment Q (Stone, IAEA, INDC(NDS)-0833, 2021). The gradients are calculated with harder PAW data than usual, which can change the gradients at elements other than Pt by about a tenth.", "Spin–orbit coupling is left out, which can move the gradients at and beside Pt. In our tests it moved some heavy elements' by next to nothing, and Bi's in Bi₂Se₃ by over half.", "The gradient at Pd and Pt is what is left of large parts that cancel. In our repeats of gradients over 0.3 × 10²¹ V/m² that passed our other checks, our DFT code's and VASP's sizes differed by over a quarter at 3 of 36 sites of Pd and 12 of 55 of Pt.", "The gradients are those of the magnetic state, whose order, uneven filling of the orbitals or slight distortion can give a site a gradient or an asymmetry that the structure's symmetry forbids. Where it makes a site's atoms differ, the largest is given. An NQR line leaves out the hyperfine field of that order, which would split it."], "caution": "Some of these results are doubtful; see the notes after them.", "structure": {"cell": {"a": 2.742, "c": 7.598}, "sites": [["Pd", "1a", 0, 0, 0], ["Pt", "2h", 0.5, 0.5, 0.2642], ["Cu", "1b", 0, 0, 0.5]], "relaxed_in": "r²SCAN", "starting_structure": "a calculated one, made by putting other elements into a structure from the Materials Project or the Crystallography Open Database and relaxing it with the learned potential PET-OMat"}, "values": {"sites": {"Pd": {"Vzz_1e21_V_per_m2": 1.04, "asymmetry": 0.0, "isotope": "105Pd", "quadrupole_coupling_size_MHz": 16.6, "highest_NQR_line_MHz": 4.97}, "Cu": {"Vzz_1e21_V_per_m2": -0.67, "asymmetry": 0.0, "isotope": "63Cu", "quadrupole_coupling_size_MHz": 3.59, "highest_NQR_line_MHz": 1.8}}}, "ground_state": {"method": "r²SCAN", "program": "our DFT code", "energy_above_hull_meV_per_atom": 28, "magnetic_order": "ferromagnetic", "kind_of_order_is_decided_in_this_method": false}, "notes_on_the_results": {"notes": ["By Löwdin's projections, Pt's d orbitals hold 9.06 electrons, and dxy + dx²−y² − (dxz + dyz)/2 − dz² is −0.12, with z along the axis of Vzz. These counts move charge from anions to cations, so they compare only between sites with like neighbours, and to about 0.03 electron. A positive imbalance makes Vzz more positive, but uneven p orbitals, which aren't counted, often outweigh it.", "At Pd and Cu, a coarser mesh of k-points may change the gradient by up to a quarter, or by 0.04 × 10²¹ V/m² where it is small.", "The remaining notes are on the crystal's structure and ground state.", "Another structure of this formula, one built by analogy with a form of LiPdPt₂, in space group Imma, lies 28 meV per atom below the crystal.", "The magnetic order is undecided, since the lowest states are too close to rank with confidence. DFT often gives a metal weak moments that the real one lacks, so this one's may not be real.", "The moments vanish in a run with spin–orbit coupling, so the magnetic order that is given may exist only without it."]}, "run_times": {"this_property": ["Our DFT code, r²SCAN single point with electric field gradients, 2 runs (4 atoms, spin-polarised, 800 eV cutoff): 1.8 min (6,776 k-points) and 3.1 min (17,640 k-points) on 16 vCPUs (AMD EPYC).", "Our DFT code, r²SCAN single point (4 atoms, 3,468 k-points, spin-polarised): 87 s on 4 vCPUs (AMD EPYC).", "Together these used 84 vCPU-minutes."]}}